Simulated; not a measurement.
{"formula": "HgCr2Se4", "space_group": "Fd-3m", "property": "sound speeds, the Debye temperature, and rough estimates of the thermal conductivity", "method": {"name": "Christoffel's equation for sound, starting from the crystal as relaxed in OFR2", "program": "VASP 6.6.1", "in_general": "The elastic constants, from strained cells in the ground state's own method, give the speeds and the Debye temperature. Cahill's model gives the conductivity of a glass, and Slack's formula a rough one for the crystal, with no scattering calculated and the anharmonicity guessed from Poisson's ratio. In our test on 51 measured crystals, with r²SCAN's elastic constants, Slack's was typically off by a factor of 2.6, either way. The ground state's own program gives the stresses. Our own scripts fit the elastic constants to them, and apply the published formulas.", "caveats": ["The ground state's runs didn't search the filling of the open d or f shell, so a state of lower energy, perhaps with a gap, may have been missed."]}, "structure": {"origin_choice": 2, "cell": {"a": 10.714}, "sites": [["Hg", "8a", 0.125, 0.125, 0.125], ["Cr", "16d", 0.5, 0.5, 0.5], ["Se", "32e", 0.2657, 0.2657, 0.2657]], "relaxed_in": "OFR2", "starting_structure": "a calculated one from the Materials Project"}, "values": {"longitudinal_sound_speed_of_a_polycrystal_in_km/s": null, "shear_sound_speed_of_a_polycrystal_in_km/s": null, "Debye_mean_of_the_sound_speeds_in_km/s": null, "highest_sound_speed_in_any_direction_in_km/s": null, "lowest_sound_speed_in_any_direction_in_km/s": null, "acoustic_impedance_of_a_polycrystal_in_MRayl": null, "Debye_temperature_from_the_elastic_constants_in_K": null, "least_lattice_thermal_conductivity_at_300_K_by_Cahill's_model_in_W/(m_K)": null, "lattice_thermal_conductivity_at_300_K_by_Slack's_formula_in_W/(m_K)": null}, "notes_on_the_results": {"notes": ["Sound, from the elastic constants by VASP's OFR2: not settled. A strained cell lies 3.9 meV per atom higher than it would if its stress were linear in the strain, so the stresses give no reliable elastic constants. That can happen where a strain lets an open shell's orbitals or spins settle into another state, or where the crystal is near an instability."]}, "run_times": {"this_calculation": ["The learned potential PET-OMat, finite-difference Hessian to precondition DFT's relaxation, 3 runs (14 atoms): 9 to 10 s each on 4 vCPUs (AMD EPYC), summing to 29 s.", "VASP, OFR2 relaxation in a fixed cell for the elastic constants, 3 runs (14 atoms, 8×8×8 k-mesh, spin-polarised): from 75 min (2 steps) to 4.7 h (3 steps) on 32 vCPUs (AMD EPYC), summing to 10 h.", "VASP, OFR2 relaxation in a fixed cell for the elastic constants, with its SCF unconverged (14 atoms, 8×8×8 k-mesh, spin-polarised): 2.0 h on 32 vCPUs (AMD EPYC).", "VASP, check of an input that wasn't run for the elastic constants, unfinished: 2 s on 32 vCPUs (AMD EPYC).", "Together these used 397 vCPU-hours."]}}